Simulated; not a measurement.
{"material": "amorphous SiO₂/largely crystalline HfO₂ with an oxide layer of 50% Al and 50% W", "family": "dipole layers between amorphous silica and largely crystalline hafnia", "design": {"dopant": "Al", "codopant": "W", "share": 50}, "added_cations_1e14_per_cm2": {"Al": 3.63, "W": 3.63}, "method": "Learned potentials made this structure. NEP89 quenched the two films, and PET-MAD relaxed them, and then, with every mass set to 25 u, melted the middle of the stack at 5000 K, held it at 3200 K for 4.5 ps, cooled it to 1400 K in 9 ps and then to 100 K, and relaxed it. r²SCAN at 500 eV (PAW, Γ point, dipole correction) then relaxed it for up to 12 steps, towards 0.12 eV/Å. Atoms tagged 0 stayed where the potentials put them, and those tagged 2 moved as one body. The undoped stacks' and crystalline oxides' values were calculated beforehand in the DFT code, with the same PAW files. A threshold shift is the vacuum step of a blank, which is the same stack with a layer of HfO₂, less this stack's.", "check_against_measurements": "This method missed its check: for six elements, differences between mean shifts were 0.32 V off, where 0.25 was allowed and predicting no change gives 0.44. That supports a large change's direction, and not its size. The other quantities are unchecked. Measured with Al alone, in other stacks: +40 mV for each 10¹⁴/cm² (Suarez-Segovia et al., IEEE Electron Device Letters), and +0.12 V for 0.56 nm of its oxide (Zheng et al., IEEE Transactions on Electron Devices, 2022). No measured shift was compared for W.", "limits": "There is no silicon channel, gate metal or fixed charge, and the layer was put at the interface by hand. The potentials have no explicit long-range electrostatics. PET-MAD's energies favour large dipoles more than r²SCAN's do, so it probably exaggerates differences between layers. The slab's free faces can set its gap. The melt's height is fixed by an assumed volume for each oxide, which the added thickness mostly repeats.", "note": "This is one small glass. Its step scatters from glass to glass by 0.6 to 1.2 V, depending on the layer, so only the mean of many is a prediction. A state's shares are as the DFT code divides it among the atoms, and another division would give other shares.", "zero_of_the_shifts": "The blank only adds HfO₂ to HfO₂, which should shift nothing, yet its vacuum step lies 0.26 ± 0.05 V from that of the stack with no layer, for an unknown cause. So the zero of these shifts is unsure by about that much, and those from the blank were mostly more negative than the measured ones.", "threshold_shift_of_all_cells_V": {"mean": 0.095, "standard_error": 0.073, "cells": 124, "mean_from_the_stack_with_no_layer": 0.362}, "r2SCAN": {"vacuum_step_hafnia_less_silica_eV": 0.818, "slab_gap_eV": 2.191, "highest_filled_state_shares": {"O": 0.95, "Si": 0.0, "Hf": 0.05, "Al": 0.0, "W": 0.0}, "lowest_empty_state_shares": {"O": 0.42, "Si": 0.02, "Hf": 0.0, "Al": 0.0, "W": 0.55}, "threshold_shift_V": -1.272, "largest_force_left_eV_per_angstrom": 0.096, "dopants": {"Al": {"effective_coordination_number": 4.31, "oxygen_bond_angstrom": 1.798, "share_of_its_oxygens_on_Si": 0.12, "share_of_its_oxygens_on_Hf": 0.69}, "W": {"effective_coordination_number": 4.04, "oxygen_bond_angstrom": 1.789, "share_of_its_oxygens_on_Si": 0.19, "share_of_its_oxygens_on_Hf": 0.38}}, "Si_O_Si_bridges": 45, "oxygens_on_one_Si": 6, "O_O_bonds": 0}, "structure_from_the_learned_potentials": {"cell_angstrom": [10.5, 10.5, 30.0], "elements": "O O Si Si Si O O O Si O O Si O O Si O Si O Si Si O O O O O Si O Si O O O O Si O Si Si O O Si O O O O Si O O O O O O Si O O Si O O O O O O Si O Si O Si Si O O O Si Si O O O O O O O Hf O O Hf O Hf O Hf Hf O Hf O Hf Hf O O Hf O O O Hf O O O O O O Hf O O Hf O O Hf O O Hf O Hf O Hf O Hf Hf Hf O Hf O Hf O O O Hf O O O O O O O O O Hf O O Hf Al O O O O W Al O W O O O O W O O O O O O O W Al Al O O", "tags": "11100011100110011011101000011110000000100010011110101111001111101011100022111121112122111221121122212221122111211111211112212211121212112211111211111111111111111111111111", "positions_angstrom": [[6.659, 8.295, 14.326], [9.318, 0.762, 10.776], [1.35, 6.711, 11.181], [5.177, 0.056, 6.95], [10.236, 8.836, 7.336], [8.065, 0.122, 8.649], [4.444, 1.807, 12.638], [3.436, 9.348, 9.449], [6.313, 4.099, 14.298], [1.141, 4.42, 7.729], [4.697, 5.555, 5.769], [3.977, 0.526, 11.768], [6.99, 3.178, 15.418], [2.021, 5.082, 5.365], [1.091, 3.98, 6.163], [0.875, 8.156, 11.732], [6.555, 6.962, 13.407], [6.965, 6.523, 6.913], [9.045, 10.014, 9.755], [4.791, 4.536, 9.521], [1.241, 6.409, 9.588], [5.476, 10.496, 8.513], [8.076, 6.73, 9.352], [4.266, 1.364, 6.551], [8.49, 2.088, 6.92], [3.159, 6.142, 5.895], [2.283, 10.496, 5.579], [5.064, 9.514, 9.724], [2.876, 6.654, 11.627], [1.269, 10.358, 10.416], [5.961, 8.187, 9.777], [9.384, 10.019, 6.54], [2.674, 8.983, 6.093], [4.204, 9.258, 6.67], [2.622, 1.268, 6.563], [8.585, 3.684, 6.576], [8.774, 4.814, 7.757], [2.877, 6.382, 7.482], [2.528, 0.235, 9.488], [6.706, 0.15, 6.344], [2.934, 7.616, 5.211], [1.292, 8.655, 6.925], [2.869, 10.036, 12.453], [8.154, 0.487, 7.071], [1.854, 2.555, 5.985], [8.304, 8.96, 10.705], [3.18, 4.555, 9.324], [6.393, 3.446, 12.801], [5.3, 3.206, 10.343], [9.471, 7.399, 7.143], [5.055, 3.164, 11.949], [7.084, 4.106, 5.986], [1.226, 2.977, 10.821], [9.533, 0.909, 12.356], [5.24, 10.167, 11.221], [4.976, 6.734, 13.038], [10.009, 3.853, 5.73], [5.543, 4.683, 8.133], [10.422, 4.822, 16.429], [0.571, 5.426, 11.884], [7.358, 7.67, 10.458], [5.136, 5.801, 10.502], [1.367, 9.704, 11.892], [2.164, 1.002, 8.123], [4.261, 5.922, 11.87], [2.068, 5.464, 8.546], [8.322, 0.419, 13.33], [3.37, 1.241, 10.435], [3.586, 0.967, 20.805], [8.352, 6.4, 7.775], [6.032, 5.204, 6.659], [10.206, 9.215, 8.916], [9.417, 3.243, 23.144], [1.911, 10.104, 22.525], [6.566, 1.784, 22.288], [1.674, 10.02, 16.056], [6.984, 5.566, 14.145], [7.948, 1.652, 17.86], [3.354, 8.504, 22.974], [9.438, 0.597, 15.996], [10.079, 5.203, 21.294], [6.458, 7.516, 20.676], [9.996, 8.588, 24.789], [5.992, 3.696, 21.933], [1.942, 1.509, 24.45], [3.123, 1.467, 22.787], [4.056, 4.947, 19.529], [5.038, 5.563, 21.807], [2.358, 9.816, 19.923], [4.171, 3.286, 22.94], [8.728, 1.325, 22.94], [9.633, 9.857, 20.541], [6.518, 8.433, 17.662], [6.852, 4.66, 23.685], [5.955, 10.371, 22.005], [1.071, 2.029, 17.081], [9.808, 6.938, 22.903], [7.254, 7.65, 24.715], [5.979, 6.524, 23.764], [2.601, 5.312, 20.827], [9.922, 10.079, 22.649], [1.546, 3.46, 22.651], [2.023, 8.555, 24.604], [2.915, 3.23, 18.847], [2.819, 7.027, 15.439], [0.668, 6.83, 24.364], [1.765, 6.719, 22.665], [8.944, 1.191, 20.982], [6.556, 2.964, 17.344], [7.691, 4.425, 18.075], [1.934, 4.935, 24.673], [6.704, 6.267, 17.78], [4.693, 4.148, 14.737], [5.229, 4.573, 17.581], [6.836, 10.315, 18.314], [3.54, 1.576, 15.558], [8.761, 5.147, 22.905], [3.28, 8.403, 21.002], [1.339, 4.059, 17.791], [8.781, 9.981, 18.694], [0.97, 6.498, 20.693], [3.065, 5.08, 22.965], [0.554, 3.292, 24.345], [5.974, 9.66, 20.072], [8.424, 8.447, 23.31], [9.938, 1.327, 24.632], [3.854, 5.51, 16.245], [10.124, 3.17, 18.834], [0.347, 5.633, 18.959], [7.421, 10.24, 23.308], [9.957, 1.32, 18.09], [9.958, 5.118, 24.685], [5.48, 6.725, 16.16], [5.438, 8.295, 22.527], [7.426, 6.728, 22.304], [7.892, 6.596, 19.505], [3.984, 6.671, 24.025], [4.349, 10.428, 23.212], [3.087, 0.529, 18.363], [0.641, 8.461, 20.383], [9.036, 4.745, 19.6], [5.078, 3.28, 20.146], [7.77, 4.22, 21.139], [0.73, 10.177, 24.238], [3.218, 3.038, 14.79], [5.289, 6.581, 19.291], [9.766, 2.527, 12.67], [0.315, 0.024, 12.818], [0.663, 7.598, 16.55], [2.46, 8.481, 16.536], [5.829, 8.483, 15.957], [1.957, 3.171, 13.469], [0.717, 3.624, 12.289], [4.163, 9.088, 16.183], [3.969, 4.357, 12.233], [6.854, 10.19, 16.019], [2.436, 4.088, 15.958], [8.398, 10.095, 15.018], [9.266, 8.612, 15.002], [2.532, 8.447, 18.319], [5.484, 1.459, 18.258], [8.02, 8.829, 21.235], [0.63, 0.391, 19.483], [8.287, 6.606, 16.51], [7.272, 7.043, 11.945], [9.944, 6.435, 15.832], [4.007, 1.867, 19.269], [2.475, 0.988, 16.759], [2.84, 5.633, 17.977], [9.982, 6.185, 14.129]]}, "structure_after_r2SCAN": {"cell_angstrom": [10.5, 10.5, 30.0], "elements": "O O Si Si Si O O O Si O O Si O O Si O Si O Si Si O O O O O Si O Si O O O O Si O Si Si O O Si O O O O Si O O O O O O Si O O Si O O O O O O Si O Si O Si Si O O O Si Si O O O O O O O Hf O O Hf O Hf O Hf Hf O Hf O Hf Hf O O Hf O O O Hf O O O O O O Hf O O Hf O O Hf O O Hf O Hf O Hf O Hf Hf Hf O Hf O Hf O O O Hf O O O O O O O O O Hf O O Hf Al O O O O W Al O W O O O O W O O O O O O O W Al Al O O", "tags": "11100011100110011011101000011110000000100010011110101111001111101011100022111121112122111221121122212221122111211111211112212211121212112211111211111111111111111111111111", "positions_angstrom": [[6.728, 8.278, 14.355], [9.338, 0.782, 10.783], [1.412, 6.724, 11.194], [5.177, 0.056, 6.95], [10.236, 8.836, 7.336], [8.065, 0.122, 8.649], [4.457, 1.831, 12.625], [3.452, 9.336, 9.435], [6.42, 4.103, 14.351], [1.141, 4.42, 7.729], [4.697, 5.555, 5.769], [4.016, 0.546, 11.761], [7.139, 3.216, 15.473], [2.021, 5.082, 5.365], [1.091, 3.98, 6.163], [0.912, 8.173, 11.714], [6.614, 6.972, 13.434], [6.965, 6.523, 6.913], [9.055, 10.033, 9.765], [4.806, 4.549, 9.539], [1.246, 6.394, 9.6], [5.476, 10.496, 8.513], [8.084, 6.736, 9.344], [4.266, 1.364, 6.551], [8.49, 2.088, 6.92], [3.159, 6.142, 5.895], [2.283, 10.496, 5.579], [5.076, 9.509, 9.73], [2.956, 6.726, 11.57], [1.288, 10.38, 10.402], [5.988, 8.193, 9.769], [9.384, 10.019, 6.54], [2.674, 8.983, 6.093], [4.204, 9.258, 6.67], [2.622, 1.268, 6.563], [8.585, 3.684, 6.576], [8.774, 4.814, 7.757], [2.877, 6.382, 7.482], [2.555, 0.231, 9.485], [6.706, 0.15, 6.344], [2.934, 7.616, 5.211], [1.292, 8.655, 6.925], [2.9, 10.056, 12.43], [8.154, 0.487, 7.071], [1.854, 2.555, 5.985], [8.318, 8.972, 10.703], [3.194, 4.573, 9.319], [6.429, 3.445, 12.84], [5.314, 3.236, 10.376], [9.471, 7.399, 7.143], [5.086, 3.201, 11.992], [7.084, 4.106, 5.986], [1.525, 2.983, 11.002], [9.594, 0.973, 12.362], [5.266, 10.166, 11.219], [5.032, 6.76, 13.048], [10.009, 3.853, 5.73], [5.543, 4.683, 8.133], [10.699, 4.886, 16.601], [0.7, 5.438, 11.945], [7.38, 7.675, 10.47], [5.172, 5.816, 10.499], [1.399, 9.72, 11.88], [2.164, 1.002, 8.123], [4.315, 5.963, 11.88], [2.068, 5.464, 8.546], [8.416, 0.56, 13.387], [3.432, 1.225, 10.397], [3.901, 0.971, 20.938], [8.352, 6.4, 7.775], [6.032, 5.204, 6.659], [10.206, 9.215, 8.916], [9.801, 3.217, 23.287], [2.295, 10.078, 22.668], [6.938, 1.753, 22.416], [1.928, 10.066, 16.214], [7.077, 5.57, 14.132], [8.233, 1.667, 17.971], [3.738, 8.478, 23.117], [9.72, 0.751, 16.075], [10.424, 5.183, 21.418], [6.76, 7.473, 20.84], [10.38, 8.562, 24.932], [6.367, 3.658, 22.079], [2.326, 1.483, 24.593], [3.507, 1.442, 22.93], [4.396, 4.936, 19.667], [5.434, 5.563, 21.928], [2.681, 9.816, 20.097], [4.555, 3.26, 23.083], [9.112, 1.299, 23.083], [9.952, 9.825, 20.674], [6.825, 8.47, 17.704], [7.236, 4.634, 23.828], [6.356, 10.33, 22.147], [1.346, 2.048, 17.265], [10.192, 6.912, 23.046], [7.638, 7.625, 24.858], [6.363, 6.498, 23.907], [2.959, 5.293, 20.974], [10.306, 10.053, 22.792], [1.93, 3.434, 22.794], [2.407, 8.53, 24.747], [3.233, 3.237, 18.974], [3.022, 7.037, 15.625], [1.052, 6.804, 24.507], [2.149, 6.694, 22.808], [9.303, 1.165, 21.12], [6.85, 2.977, 17.45], [7.981, 4.44, 18.189], [2.318, 4.909, 24.816], [6.992, 6.281, 17.885], [4.817, 4.189, 14.794], [5.51, 4.572, 17.686], [7.123, 10.317, 18.439], [3.757, 1.615, 15.684], [9.145, 5.122, 23.048], [3.662, 8.404, 21.136], [1.615, 4.074, 17.985], [9.065, 10.004, 18.839], [1.322, 6.477, 20.861], [3.449, 5.054, 23.108], [0.938, 3.266, 24.488], [6.309, 9.647, 20.183], [8.808, 8.421, 23.453], [10.322, 1.301, 24.775], [4.096, 5.532, 16.414], [10.399, 3.19, 19.0], [0.662, 5.66, 19.108], [7.805, 10.215, 23.451], [10.238, 1.342, 18.28], [10.342, 5.092, 24.828], [5.718, 6.739, 16.294], [5.822, 8.27, 22.67], [7.811, 6.707, 22.439], [8.195, 6.624, 19.606], [4.368, 6.645, 24.168], [4.733, 10.402, 23.355], [3.392, 0.534, 18.51], [0.989, 8.447, 20.574], [9.335, 4.794, 19.729], [5.404, 3.263, 20.289], [8.118, 4.214, 21.261], [1.114, 10.151, 24.381], [3.365, 3.08, 14.966], [5.611, 6.581, 19.411], [9.903, 2.584, 12.644], [0.364, 0.058, 12.801], [0.852, 7.717, 16.682], [2.719, 8.526, 16.687], [6.079, 8.493, 16.039], [2.049, 3.227, 13.682], [0.895, 3.655, 12.411], [4.418, 9.112, 16.307], [3.999, 4.404, 12.26], [7.087, 10.266, 16.074], [2.654, 4.125, 16.148], [8.634, 10.29, 15.113], [9.383, 8.752, 15.062], [2.806, 8.453, 18.462], [5.773, 1.482, 18.364], [8.307, 8.846, 21.392], [0.94, 0.365, 19.62], [8.521, 6.632, 16.549], [7.311, 7.043, 11.946], [10.219, 6.479, 15.975], [4.32, 1.871, 19.409], [2.745, 1.013, 16.932], [3.139, 5.655, 18.159], [10.319, 6.257, 14.266]]}, "run_times": ["melt and quench of 2 cells with the learned potential PET-MAD, 64 runs (170 atoms): 2,884 to 5,459 s each on 4 vCPUs (AMD EPYC).", "r²SCAN relaxation, 127 runs (170 atoms): 126 to 1,342 s each on 16 vCPUs (AMD EPYC, Intel Xeon).", "HSE06 single point, 4 runs (170 atoms): 478 to 1,537 s each on 16 vCPUs (AMD EPYC, Intel Xeon)."]}